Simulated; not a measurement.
{"formula": "EuZnGeS4", "space_group": "Fddd", "property": "plasma frequency and Fermi velocity", "method": {"name": "r²SCAN", "program": "The DFT code and BoltzTraP2 26.3.1", "known_error": "In our tests on 28 metals, its plasma frequencies missed the measured ones by 13% in the median and were mostly too high, most of all in the magnets Fe and FeSn, at 1.7 and 2.6 times the measured."}, "notes": ["BoltzTraP2 interpolated the bands from 200 irreducible k-points. The sums over the Fermi surface are at 300 K, without spin–orbit coupling. The plasma frequency is Drude's, unscreened. All electrons are taken to have one mean free path λ, which isn't calculated. Correlations that make electrons heavier are left out.", "r²SCAN puts europium's filled 4f states too high, so the real crystal may be a semiconductor, with no Fermi surface.", "These are the figures of the magnetic order that is given, and can change much with that order.", "The remaining notes are on the crystal's structure and ground state.", "r²SCAN can make the volume of a compound of divalent Eu 5% too small.", "r²SCAN can choose the wrong magnetic order in a metal."], "caution": "The crystal's structure or ground state is in some doubt; see the notes after the results.", "structure": {"origin_choice": 2, "cell": {"a": 12.191, "b": 20.428, "c": 20.531}, "sites": [["Eu", "8a", 0.125, 0.125, 0.125], ["Eu", "8b", 0.125, 0.125, 0.625], ["Eu", "16g", 0.125, 0.125, 0.3695], ["Zn", "32h", 0.0873, 0.2958, 0.2467], ["Ge", "32h", 0.1304, 0.2598, 0.7526], ["S", "32h", 0.0086, -0.0012, 0.9115], ["S", "32h", 0.0053, 0.2505, 0.6684], ["S", "32h", 0.0094, 0.344, 0.4998], ["S", "32h", 0.0176, 0.0795, 0.751]], "relaxed_in": "r²SCAN", "starting_structure": "a measured one from the Crystallography Open Database"}, "values": {"plasma_frequency_eV": 0.55, "rms_fermi_velocity_1e5_m_per_s": 0.8, "resistivity_times_mean_free_path_1e-16_ohm_m2": 231, "lowest_plasma_frequency_eV": 0.47, "highest_plasma_frequency_eV": 0.63, "resistivity_times_mean_free_path_along_best_axis_1e-16_ohm_m2": 195, "resistivity_times_mean_free_path_along_worst_axis_1e-16_ohm_m2": 280, "spin_polarisation_of_current_percent": 2}, "ground_state": {"method": "r²SCAN", "program": "dft", "energy_above_hull_meV_per_atom": 46, "magnetic_order": "ferrimagnetic", "kind_of_order_is_decided_in_this_method": false}, "notes_on_the_results": {"notes": ["The plasma frequency is 0.63 eV along c, 0.52 along a and 0.47 along b, with a root mean square of 0.55.", "The resistivity times λ is 195 × 10⁻¹⁶ Ω m² along c, 233 along a and 280 along b, with a harmonic mean of 231.", "The mean plasma frequency is 0.39 eV for the majority spin and 0.38 eV for the minority spin, which add in squares. In these sums the two spins have 0.22 and 0.20 states per eV and atom, with root-mean-square velocities of 0.79 and 0.81 × 10⁵ m/s. With one relaxation time, the current's spin polarisation is 2%, in favour of the majority spin.", "The remaining notes are on the crystal's structure and ground state.", "The magnetic order is undecided, since the lowest states are too close to rank with confidence.", "r²SCAN puts europium's filled 4f states too high, which often closes a gap, and then makes its magnetic order unreliable. In that functional the crystal's electrons nearly fill whole bands, so the real one may well be a semiconductor."]}, "run_times": {"this_property": ["r²SCAN single point with band energies, 10 runs (56 atoms, 72 k-points, spin-polarised): from 2.2 min (bands at 46 k-points) to 15 min (bands at 160 k-points) on 16 vCPUs, summing to 80 min.", "BoltzTraP2, band interpolation and Boltzmann transport, 4 runs (56 atoms): from 4 s (62 bands, 18 irreducible k-points) to 9 s (64 bands, 200 irreducible k-points) on 4 vCPUs (AMD EPYC), summing to 24 s.", "Together these used 21 vCPU-hours."]}}